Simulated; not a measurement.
{"material": "amorphous SiO₂/largely crystalline HfO₂ with an oxide layer of 75% Ho and 25% U", "family": "dipole layers between amorphous silica and largely crystalline hafnia", "design": {"dopant": "U", "codopant": "Ho", "share": 75}, "added_cations_1e14_per_cm2": {"Ho": 5.44, "U": 1.81}, "method": "Learned potentials made this structure. NEP89 quenched the two films, and PET-MAD relaxed them, and then, with every mass set to 25 u, melted the middle of the stack at 5000 K, held it at 3200 K for 4.5 ps, cooled it to 1400 K in 9 ps and then to 100 K, and relaxed it. r²SCAN in our DFT code at 500 eV (PAW, Γ point, dipole correction) then relaxed it for up to 12 steps, towards 0.12 eV/Å. Atoms tagged 0 stayed where the potentials put them, and those tagged 2 moved as one body. The undoped stacks' and crystalline oxides' values were calculated beforehand in our DFT code, with the same PAW files. A threshold shift is the vacuum step of a blank, which is the same stack with a layer of HfO₂, less this stack's. The learned potential is poor for open 4f shells, so it melted Y in place of Ho, and only the DFT relaxation tells the two apart. There Ho is trivalent, with its 4f electrons held in the core, so their levels are left out of the gap.", "check_against_measurements": "This method missed its check: for six elements, differences between mean shifts were 0.32 V off, where 0.25 was allowed and predicting no change gives 0.44. That supports a large change's direction, and not its size. The other quantities are unchecked. No measured shift was compared for Ho. No measured shift was compared for U.", "limits": "There is no silicon channel, gate metal or fixed charge, and the layer was put at the interface by hand. The potentials have no explicit long-range electrostatics. PET-MAD's energies favour large dipoles more than r²SCAN's do, so it probably exaggerates differences between layers. The slab's free faces can set its gap. The melt's height is fixed by an assumed volume for each oxide, which the added thickness mostly repeats.", "note": "This is one small glass. Its step scatters from glass to glass by 0.6 to 1.2 V, depending on the layer, so only the mean of many is a prediction. A state's shares are as our DFT code divides it among the atoms, and another division would give other shares.", "caution": "Some of these results are doubtful; see the notes after them.", "zero_of_the_shifts": "The blank only adds HfO₂ to HfO₂, which should shift nothing, yet its vacuum step lies 0.26 ± 0.05 V from that of the stack with no layer, for an unknown cause. So the zero of these shifts is unsure by about that much, and those from the blank were mostly more negative than the measured ones. This layer's mean shift is negative from the blank and positive from the stack with no layer, so the calculation doesn't show which way it moves a threshold.", "threshold_shift_of_all_cells_V": {"mean": -0.225, "standard_error": 0.073, "cells": 126, "mean_from_the_stack_with_no_layer": 0.042}, "r2SCAN": {"vacuum_step_hafnia_less_silica_eV": -1.681, "slab_gap_eV": 0.881, "highest_filled_state_shares": {"O": 0.95, "Si": 0.02, "Hf": 0.0, "Ho": 0.03, "U": 0.0}, "lowest_empty_state_shares": {"O": 0.09, "Si": 0.0, "Hf": 0.0, "Ho": 0.0, "U": 0.9}, "threshold_shift_V": 0.089, "largest_force_left_eV_per_angstrom": 0.052, "dopants": {"Ho": {"effective_coordination_number": 5.23, "oxygen_bond_angstrom": 2.241, "share_of_its_oxygens_on_Si": 0.45, "share_of_its_oxygens_on_Hf": 0.52}, "U": {"effective_coordination_number": 3.45, "oxygen_bond_angstrom": 1.948, "share_of_its_oxygens_on_Si": 0.0, "share_of_its_oxygens_on_Hf": 0.62}}, "Si_O_Si_bridges": 41, "oxygens_on_one_Si": 14, "O_O_bonds": 0}, "structure_from_the_learned_potentials": {"cell_angstrom": [10.5, 10.5, 30.0], "elements": "O O O Si O O Si O O Si Si Si O O Si Si O Si O Si O Si Si Si O O Si O Si O O O Si Si O O Si O O Si O O Si O O O O O O O O O O Si O Si Si O O Si O O O O O O O O Si O O O O O O O Hf Hf Hf Hf Hf Hf O Hf O Hf O O O O Hf O Hf O O O Hf O O Hf O O O O O O Hf Hf O O O O Hf Hf O O O O O O O O O O Hf O O O O O Hf Hf Hf Hf O Hf O Hf O O O O O Hf O O O O Ho O O O U O O Ho Ho O O Ho Ho O O O Ho U O", "tags": "10010000100000111011110111110010001010000100001011110011000110000111010121122221211111121222112222112211111121212121211121222121221122221212122111111111111111111111111", "positions_angstrom": [[4.419, 7.654, 16.413], [1.394, 6.51, 7.729], [8.62, 4.161, 5.472], [0.465, 6.413, 11.356], [8.257, 10.079, 9.012], [5.277, 7.773, 5.944], [3.845, 8.242, 6.512], [9.301, 0.424, 6.91], [5.051, 8.308, 10.49], [4.896, 7.31, 9.222], [1.675, 0.043, 9.098], [8.517, 4.153, 8.6], [9.757, 8.275, 7.643], [2.667, 0.768, 8.06], [8.564, 10.054, 10.652], [7.009, 2.155, 11.305], [4.016, 4.312, 11.942], [6.628, 7.547, 6.798], [4.26, 5.949, 9.86], [4.284, 9.116, 17.096], [4.082, 2.254, 10.269], [6.942, 6.802, 13.526], [4.367, 3.67, 6.515], [4.809, 8.264, 12.107], [7.476, 0.63, 11.276], [9.933, 5.196, 11.929], [8.387, 4.757, 11.536], [9.95, 10.447, 11.486], [2.022, 5.938, 6.347], [6.277, 7.185, 8.365], [8.332, 8.613, 11.353], [3.202, 4.806, 6.38], [3.911, 0.792, 7.05], [8.727, 9.536, 7.561], [6.556, 2.594, 9.796], [3.847, 7.892, 8.116], [1.56, 0.361, 16.093], [3.892, 2.138, 6.092], [4.679, 3.568, 8.104], [0.535, 7.675, 8.45], [0.061, 2.708, 6.641], [8.162, 3.189, 11.825], [7.195, 4.681, 6.142], [7.486, 8.92, 6.73], [1.434, 8.998, 8.694], [0.747, 5.16, 5.63], [8.273, 7.334, 14.395], [3.81, 9.864, 6.269], [0.088, 7.066, 9.929], [5.742, 2.344, 12.289], [6.246, 8.086, 12.843], [2.211, 0.033, 10.569], [7.202, 4.192, 7.68], [10.064, 4.243, 6.292], [7.404, 5.698, 12.418], [3.54, 5.682, 11.285], [5.148, 2.332, 9.033], [7.341, 6.294, 6.081], [0.371, 0.977, 8.896], [4.205, 2.684, 11.846], [2.969, 4.788, 17.018], [2.702, 7.331, 5.757], [9.688, 4.899, 7.743], [8.979, 2.593, 8.717], [5.714, 4.137, 5.664], [5.856, 9.657, 17.01], [1.925, 5.731, 11.208], [8.256, 4.978, 9.954], [9.943, 1.676, 7.765], [4.016, 6.798, 12.386], [5.21, 1.019, 8.046], [3.983, 9.42, 12.758], [9.934, 0.742, 24.528], [3.016, 1.729, 20.734], [9.976, 1.702, 20.565], [1.185, 3.136, 22.512], [2.937, 4.553, 22.993], [1.185, 1.89, 24.1], [8.19, 7.135, 24.103], [1.094, 3.714, 16.649], [6.437, 4.554, 22.993], [8.326, 2.837, 20.388], [6.554, 1.695, 20.222], [8.093, 8.323, 20.308], [9.912, 5.181, 16.71], [2.866, 0.218, 19.335], [4.411, 4.134, 15.002], [8.196, 8.384, 22.521], [1.176, 4.088, 18.715], [1.186, 5.663, 22.713], [9.938, 9.799, 23.006], [1.188, 8.385, 22.52], [1.201, 2.876, 20.409], [6.49, 6.924, 20.696], [9.941, 8.431, 24.482], [2.936, 8.433, 24.476], [8.186, 1.888, 24.098], [2.934, 3.186, 24.468], [9.838, 2.647, 16.389], [6.432, 5.467, 19.257], [9.935, 3.184, 24.473], [4.685, 0.415, 22.709], [9.839, 9.589, 20.807], [8.194, 9.7, 18.733], [6.335, 9.467, 20.744], [9.814, 7.134, 20.486], [4.729, 8.05, 20.448], [2.954, 5.527, 19.156], [4.688, 5.667, 22.705], [4.747, 3.973, 18.866], [6.434, 3.184, 24.464], [4.748, 6.54, 18.883], [2.934, 9.801, 23.002], [6.709, 0.643, 18.416], [2.941, 5.99, 24.521], [6.442, 4.185, 20.87], [8.188, 0.411, 22.714], [9.972, 4.241, 20.826], [2.891, 4.279, 20.783], [3.024, 9.524, 20.945], [2.936, 0.745, 24.524], [7.802, 6.949, 18.523], [1.184, 0.413, 22.715], [4.683, 3.141, 22.51], [6.436, 9.802, 23.002], [8.481, 1.7, 18.515], [6.438, 5.991, 24.52], [1.232, 9.459, 19.078], [8.192, 3.136, 22.512], [8.189, 5.664, 22.709], [10.075, 0.257, 18.978], [4.78, 2.712, 20.432], [4.684, 1.891, 24.094], [4.689, 7.137, 24.099], [9.937, 5.989, 24.526], [9.938, 4.55, 22.998], [1.325, 1.486, 18.913], [1.188, 7.136, 24.104], [8.164, 4.21, 18.867], [6.439, 8.433, 24.473], [2.979, 6.968, 20.69], [4.687, 8.389, 22.517], [6.434, 0.744, 24.522], [1.166, 8.039, 20.432], [1.4, 4.638, 14.88], [3.165, 2.045, 12.838], [1.227, 10.421, 14.572], [4.093, 9.071, 18.727], [10.016, 5.652, 14.436], [4.562, 1.299, 18.643], [3.011, 10.1, 16.696], [8.352, 4.278, 14.79], [3.503, 5.741, 14.98], [5.894, 6.321, 14.66], [1.353, 6.697, 18.829], [4.381, 2.867, 16.953], [9.529, 9.026, 13.026], [0.257, 0.091, 16.999], [0.35, 7.355, 12.684], [6.634, 7.312, 16.529], [9.927, 5.651, 18.98], [2.162, 1.973, 16.28], [6.49, 2.117, 16.892], [6.631, 5.051, 17.023], [2.291, 0.17, 12.62], [8.138, 3.622, 16.648], [2.37, 7.104, 14.81]]}, "structure_after_r2SCAN": {"cell_angstrom": [10.5, 10.5, 30.0], "elements": "O O O Si O O Si O O Si Si Si O O Si Si O Si O Si O Si Si Si O O Si O Si O O O Si Si O O Si O O Si O O Si O O O O O O O O O O Si O Si Si O O Si O O O O O O O O Si O O O O O O O Hf Hf Hf Hf Hf Hf O Hf O Hf O O O O Hf O Hf O O O Hf O O Hf O O O O O O Hf Hf O O O O Hf Hf O O O O O O O O O O Hf O O O O O Hf Hf Hf Hf O Hf O Hf O O O O O Hf O O O O Ho O O O U O O Ho Ho O O Ho Ho O O O Ho U O", "tags": "10010000100000111011110111110010001010000100001011110011000110000111010121122221211111121222112222112211111121212121211121222121221122221212122111111111111111111111111", "positions_angstrom": [[4.236, 7.147, 15.949], [1.394, 6.51, 7.729], [8.62, 4.161, 5.472], [0.45, 6.367, 11.288], [8.257, 10.079, 9.012], [5.277, 7.773, 5.944], [3.845, 8.242, 6.512], [9.301, 0.424, 6.91], [5.0, 8.313, 10.49], [4.896, 7.31, 9.222], [1.675, 0.043, 9.098], [8.517, 4.153, 8.6], [9.757, 8.275, 7.643], [2.667, 0.768, 8.06], [8.565, 10.013, 10.654], [7.033, 2.123, 11.272], [3.942, 4.32, 11.986], [6.628, 7.547, 6.798], [4.303, 5.92, 9.846], [4.102, 8.626, 16.579], [4.094, 2.292, 10.285], [6.946, 6.726, 13.36], [4.367, 3.67, 6.515], [4.767, 8.252, 12.106], [7.486, 0.599, 11.294], [9.977, 5.104, 11.857], [8.425, 4.696, 11.474], [9.984, 10.391, 11.435], [2.022, 5.938, 6.347], [6.277, 7.185, 8.365], [8.329, 8.59, 11.373], [3.202, 4.806, 6.38], [3.911, 0.792, 7.05], [8.727, 9.536, 7.561], [6.566, 2.565, 9.777], [3.847, 7.892, 8.116], [1.356, -0.128, 15.677], [3.892, 2.138, 6.092], [4.679, 3.568, 8.104], [0.535, 7.675, 8.45], [0.061, 2.708, 6.641], [8.22, 3.131, 11.751], [7.195, 4.681, 6.142], [7.486, 8.92, 6.73], [1.434, 8.998, 8.694], [0.747, 5.16, 5.63], [8.228, 7.213, 14.328], [3.81, 9.864, 6.269], [0.052, 7.054, 9.9], [5.788, 2.395, 12.279], [6.204, 8.053, 12.825], [2.306, 0.027, 10.525], [7.202, 4.192, 7.68], [10.064, 4.243, 6.292], [7.425, 5.704, 12.216], [3.522, 5.675, 11.232], [5.148, 2.332, 9.033], [7.341, 6.294, 6.081], [0.371, 0.977, 8.896], [4.238, 2.694, 11.86], [2.819, 4.281, 16.539], [2.702, 7.331, 5.757], [9.688, 4.899, 7.743], [8.979, 2.593, 8.717], [5.714, 4.137, 5.664], [5.658, 9.185, 16.44], [1.916, 5.709, 11.116], [8.264, 4.992, 9.921], [9.943, 1.676, 7.765], [3.943, 6.797, 12.349], [5.21, 1.019, 8.046], [3.951, 9.407, 12.783], [9.788, 0.123, 23.991], [2.869, 1.134, 20.202], [9.823, 1.119, 20.057], [1.038, 2.516, 21.975], [2.791, 3.934, 22.456], [1.038, 1.271, 23.563], [8.044, 6.516, 23.566], [0.96, 3.24, 16.141], [6.29, 3.935, 22.456], [8.177, 2.252, 19.85], [6.392, 1.124, 19.655], [7.957, 7.742, 19.784], [9.908, 4.718, 16.316], [2.707, -0.346, 18.806], [4.445, 3.883, 14.675], [8.05, 7.765, 21.984], [1.059, 3.52, 18.221], [1.04, 5.044, 22.176], [9.791, 9.18, 22.469], [1.042, 7.765, 21.983], [1.055, 2.281, 19.882], [6.354, 6.329, 20.187], [9.794, 7.812, 23.946], [2.79, 7.814, 23.939], [8.039, 1.269, 23.561], [2.788, 2.566, 23.931], [9.642, 2.204, 15.813], [6.306, 4.904, 18.746], [9.789, 2.565, 23.936], [4.539, -0.205, 22.172], [9.656, 9.018, 20.254], [7.983, 9.117, 18.148], [6.194, 8.867, 20.237], [9.696, 6.571, 19.999], [4.6, 7.478, 19.921], [2.831, 4.962, 18.652], [4.541, 5.048, 22.168], [4.623, 3.431, 18.307], [6.287, 2.565, 23.927], [4.638, 5.997, 18.349], [2.788, 9.182, 22.465], [6.563, 0.158, 17.835], [2.794, 5.371, 23.984], [6.296, 3.588, 20.325], [8.042, -0.208, 22.177], [9.825, 3.644, 20.296], [2.789, 3.668, 20.247], [2.862, 8.923, 20.398], [2.789, 0.125, 23.987], [7.722, 6.382, 18.067], [1.037, -0.207, 22.178], [4.537, 2.522, 21.973], [6.289, 9.183, 22.464], [8.35, 1.135, 17.992], [6.291, 5.372, 23.984], [1.075, 8.892, 18.54], [8.045, 2.516, 21.975], [8.042, 5.045, 22.172], [9.884, -0.313, 18.477], [4.612, 2.151, 19.882], [4.538, 1.271, 23.557], [4.542, 6.518, 23.562], [9.79, 5.37, 23.988], [9.791, 3.931, 22.461], [1.152, 0.903, 18.386], [1.041, 6.517, 23.567], [8.042, 3.652, 18.33], [6.292, 7.814, 23.936], [2.86, 6.376, 20.166], [4.54, 7.77, 21.98], [6.287, 0.125, 23.985], [1.052, 7.467, 19.893], [1.318, 4.177, 14.412], [3.235, 1.998, 12.859], [0.984, 9.983, 14.146], [3.976, 8.547, 18.206], [10.127, 5.559, 14.227], [4.386, 0.784, 18.069], [2.787, 9.574, 16.231], [8.371, 4.168, 14.376], [3.392, 5.386, 14.641], [5.908, 6.055, 14.387], [1.222, 6.124, 18.323], [4.264, 2.359, 16.415], [9.605, 9.006, 13.025], [0.018, -0.458, 16.492], [0.302, 7.27, 12.629], [6.606, 7.021, 16.193], [9.816, 5.064, 18.547], [1.976, 1.448, 15.796], [6.356, 1.678, 16.362], [6.581, 4.584, 16.508], [2.298, 0.172, 12.521], [8.02, 3.254, 16.082], [2.061, 6.604, 14.619]]}, "notes_on_the_results": {"known_limit": "Where our DFT code holds a lanthanide's 4f shell in the core, it uses pslibrary's PAW files with an added f projector. That projector was set by agreement with VASP, so a repeat in VASP isn't wholly independent. "}, "run_times": ["melt and quench of 2 cells with the learned potential PET-MAD, 64 runs (167 atoms): 2,405 to 5,706 s each on 4 vCPUs (AMD EPYC, Intel Xeon).", "r²SCAN relaxation in our DFT code, 128 runs (167 atoms): 357 to 2,439 s each on 16 vCPUs (AMD EPYC, Intel Xeon).", "HSE06 single point in our DFT code, 4 runs (167 atoms): 671 to 1,507 s each on 16 vCPUs (AMD EPYC, Intel Xeon)."]}